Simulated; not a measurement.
{"formula": "CaNi2O3(O2)", "space_group": "Pmmn", "property": "effective masses", "method": {"name": "r²SCAN+U without spin–orbit coupling or phonons, as the bare bands' conductivity masses, averaged over each edge's carriers at 300 K", "program": "The DFT code and BoltzTraP2 26.3.1", "known_error": "We have no test on magnets, whose masses depend strongly on the functional and the U."}, "notes": ["A carrier's mass is the harmonic mean over directions.", "The distance to the next band is the least at one k-point, among the states within 0.1 eV of the edge.", "The moments are held in their order, which a real crystal may have lost at 300 K. Another order, even of nearly the same energy, can halve or double a heavy mass.", "These masses can depend strongly on the U, and with the same U two codes differed by a quarter in one of our tests. Real carriers in such a crystal may hop as small polarons, which are left out.", "The remaining notes are on the crystal's structure and ground state.", "In our tests on oxides, the gap in r²SCAN with a U missed measured ones by 0.5 eV on average, and was about as often too wide as too narrow.", "r²SCAN+U can choose the wrong magnetic order, or give one to a crystal that really has none.", "With a U, an order of the d orbitals can distort a crystal far more than it really does."], "caution": "Some of these results are doubtful; see the notes after them.", "values": {"electron_mass_mₑ": 1.3, "electron_masses_by_direction_mₑ": {"along a": 0.54, "along c": 4.5, "along b": 4.9}, "electron_density_of_states_mass_mₑ": 2.2, "effective_density_of_conduction_states_at_300_K_per_cm3": 8.2e+19, "distance_to_the_next_conduction_band_of_its_spin_eV": 0.0, "hole_mass_mₑ": 1.8, "hole_masses_by_direction_mₑ": {"along a": 0.66, "along c": 17, "along b": 20}, "hole_density_of_states_mass_mₑ": 4.2, "effective_density_of_valence_states_at_300_K_per_cm3": 2.1e+20, "distance_to_the_next_valence_band_of_its_spin_eV": 0.0}, "structure": {"origin_choice": 2, "cell": {"a": 3.633, "b": 10.411, "c": 5.434}, "sites": [["Ca", "2a", 0.25, 0.25, 0.0583], ["Ni", "4e", 0.25, 0.6002, 0.5134], ["O", "2b", 0.25, 0.75, 0.6811], ["O", "4e", 0.25, 0.068, 0.3955], ["O", "4e", 0.25, 0.6792, 0.1881]], "relaxed_in": "r²SCAN+U (U = 2.4 eV on Ni)", "starting_structure": "a calculated one from the Alexandria database"}, "ground_state": {"method": "r²SCAN+U", "program": "dft", "energy_above_hull_meV_per_atom": 124, "magnetic_order": "antiferromagnetic"}, "notes_on_the_results": {"notes": ["The gap of these bands, 0.41 eV, is well under HSE06's, 1.86, but HSE06 can overstate the gaps of such compounds, so either may be the nearer.", "The real crystal may be a metal, without these band edges.", "The magnetic cell is twice as large as the crystal's primitive cell. That folds the bands, so the next band can be the same one, brought from another wavevector.", "The remaining notes are on the crystal's structure and ground state.", "The crystal's relaxation began in space group Cmcm with 16 atoms in the primitive cell, and didn't keep that symmetry."]}, "run_times": {"this_property": ["r²SCAN+U single point with band energies, 6 runs (32 atoms, 96 k-points, spin-polarised): from 45 s (bands at 50 k-points) to 2.6 min (bands at 320 k-points) on 16 vCPUs (AMD EPYC), summing to 10 min.", "BoltzTraP2, band interpolation and Boltzmann transport (32 atoms, 14 bands, 594 irreducible k-points): 27 s on 4 vCPUs (AMD EPYC).", "Together these used 2.7 vCPU-hours."]}}